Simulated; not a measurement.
{"series": "Au adatoms on faces of Ir", "what_changes": "the face", "about": "These values are gathered from the members' own records, and the series may have further members that aren't given here. A pair of members is compared in the methods that have both. The methods disagree on it if two put it in opposite orders, each by more than any stated margin, and it's otherwise too close to tell if one is within that margin. Signs are counted likewise. A percentage is null where the mean size is within the margin. Agreement between methods doesn't show that they're right.", "quantities": [{"quantity": "barrier for hopping, in the easiest direction, in eV", "methods_and_checks": ["Plane-wave PAW in the DFT code. Sites and paths were searched on a learned potential that was corrected to each member's first method, and were converged in every semilocal one, while any hybrid's values are single points. A barrier for hopping is the highest saddle on the lowest route that was found from the adatom's lowest site to a copy of it, less that site's energy. On flat faces, mostly of metals, r²SCAN+rVV10's barriers have a median error of 26% against 87 measurements, which misses our mark of 20%."], "members": [{"member": "Ir(100)", "r²SCAN+rVV10": 0.597, "PBEsol": 0.647, "RPBE": 0.455}, {"member": "Ir(110)", "note": "Its own record lists a doubt.", "PBEsol": 0.599, "r²SCAN+rVV10": 0.509, "RPBE": 0.384}, {"member": "Ir(111)", "r²SCAN+rVV10": 0.172, "PBEsol": 0.174, "RPBE": 0.136}], "agreement": {"margin": 0.02, "all methods": {"on_each_member's_sign": {"agree": 3, "disagree": 0}, "on_each_pair's_order": {"agree": 3, "disagree": 0}}, "PBEsol against r²SCAN+rVV10": {"on_each_member's_sign": {"agree": 3, "disagree": 0}, "on_each_pair's_order": {"agree": 3, "disagree": 0}, "mean_difference": 0.0473, "mean_absolute_difference_as_percent_of_the_mean_size": 11.1, "mean_absolute_difference_in_changes_between_members_as_percent_of_their_mean_size": 20.7}, "RPBE against r²SCAN+rVV10": {"on_each_member's_sign": {"agree": 3, "disagree": 0}, "on_each_pair's_order": {"agree": 3, "disagree": 0}, "mean_difference": -0.101, "mean_absolute_difference_as_percent_of_the_mean_size": 23.7, "mean_absolute_difference_in_changes_between_members_as_percent_of_their_mean_size": 24.9}}}, {"quantity": "adsorption energy, in eV", "methods_and_checks": ["Plane-wave PAW in the DFT code. Sites and paths were searched on a learned potential that was corrected to each member's first method, and were converged in every semilocal one, while any hybrid's values are single points. An adsorption energy is from the clean slab and the free atom, and is negative where the atom binds. Against 26 measured adsorption energies of metal atoms, nearly all on metals, r²SCAN+rVV10's median error is 26% (0.53 eV; always guessing the measured median gives 15%), and it binds too strongly in 21. That misses our mark of 10%."], "members": [{"member": "Ir(100)", "r²SCAN+rVV10": -4.162, "PBEsol": -4.067, "RPBE": -2.983}, {"member": "Ir(110)", "note": "Its own record lists a doubt.", "PBEsol": -4.173, "r²SCAN+rVV10": -4.186, "RPBE": -2.963}, {"member": "Ir(111)", "r²SCAN+rVV10": -3.448, "PBEsol": -3.362, "RPBE": -2.415}], "agreement": {"margin": 0.02, "all methods": {"on_each_member's_sign": {"agree": 3, "disagree": 0}, "on_each_pair's_order": {"agree": 2, "disagree": 0, "too_close_to_tell": 1}}, "PBEsol against r²SCAN+rVV10": {"on_each_member's_sign": {"agree": 3, "disagree": 0}, "on_each_pair's_order": {"agree": 3, "disagree": 0}, "mean_difference": 0.0647, "mean_absolute_difference_as_percent_of_the_mean_size": 1.6, "mean_absolute_difference_in_changes_between_members_as_percent_of_their_mean_size": 11.1}, "RPBE against r²SCAN+rVV10": {"on_each_member's_sign": {"agree": 3, "disagree": 0}, "on_each_pair's_order": {"agree": 2, "disagree": 0, "too_close_to_tell": 1}, "mean_difference": 1.14, "mean_absolute_difference_as_percent_of_the_mean_size": 29.1, "mean_absolute_difference_in_changes_between_members_as_percent_of_their_mean_size": 25.7}}}]}